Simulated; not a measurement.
{"formula": "Fe2Co", "space_group": "Cmmm", "property": "phonon spectrum", "method": {"name": "harmonic phonons by finite displacements in r²SCAN", "program": "The DFT code for the forces and phonopy 4.13 for the dynamical matrices, with our own scripts for the force constants, their interpolation and the sums", "known_error": "In our tests on crystals that r²SCAN makes magnetic metals, the highest optical frequency at Γ, without any longitudinal shift, was typically 4% from the measured one and at worst 19% (12 crystals), but it gave a stable ferromagnet (hcp Co) a large imaginary mode in two programs. Those tests had phonopy's usual interpolation, and not this one, which hasn't been tested against measurement. It's least sure for the softest sound waves, which it can make too stiff or too soft, and so for the displacements, above all in layers, chains or molecules."}, "notes": ["The force constants are from frozen waves at 12 distinct wavevectors, on a superlattice that is at least 11 Å across.", "The electrons are smeared by 0.15 eV, which weakens any anomaly that comes from the Fermi surface.", "The sums over the modes are given whether or not the crystal survives to each temperature, and leave out anharmonicity, thermal expansion, the electrons' part and the spins' part.", "The k-points can move a metal's low modes far: in our tests a denser mesh raised one by half in one metal, and made a large imaginary one real in another.", "An instability that the Fermi surface causes between the calculated wavevectors could be missed, as could a weak one to a uniform strain.", "The Debye temperature is that of a Debye spectrum with the same mean frequency, and can lie far from the usual one, which rests on the sound waves.", "Wavevectors q are in the reciprocal axes of the conventional cell. After ≡ comes the shortest equivalent one.", "The remaining notes are on the crystal's structure and ground state.", "r²SCAN puts the magnetic metals Cr, Fe and Co too low in energy beside many of their compounds, so one that has been made can seem unstable, most of all where that element is among its competing phases.", "r²SCAN can give a metal moments that are too large, or that the real one lacks, and can choose the wrong order."], "caution": "The crystal's structure or ground state is in some doubt; see the notes after the results.", "values": {"has_imaginary_modes": false, "highest_frequency_cm-1": 333, "optical_frequencies_at_gamma_cm-1": [182, 211, 220, 226, 240, 244, 247, 249, 255, 256, 282, 295, 310, 313, 319], "frequencies_at_zone_boundary_cm-1": {"q = (0, 0, 1/2)": [123, 124, 154, 158, 213, 224, 226, 226, 236, 245, 262, 269, 276, 281, 287, 292, 297, 300], "q = (1/2, 1/2, 0)": [146, 148, 161, 161, 195, 198, 239, 241, 241, 245, 245, 253, 272, 279, 287, 288, 306, 306], "q = (1, 0, 0) ≡ (0, 1, 0)": [150, 151, 157, 157, 178, 206, 213, 220, 224, 226, 240, 248, 278, 283, 290, 309, 310, 333], "q = (1, 0, 1/2) ≡ (0, 1, 1/2)": [174, 176, 177, 182, 192, 195, 197, 202, 238, 258, 266, 271, 272, 280, 282, 283, 295, 327], "q = (1/2, 1/2, 1/2)": [178, 179, 191, 200, 201, 204, 205, 208, 213, 215, 216, 231, 286, 296, 297, 298, 315, 326]}, "dispersion_cm-1": {"(ζ, 0, 0)": {"ζ = 0": [0, 0, 0, 182, 211, 220, 227, 240, 244, 247, 249, 255, 256, 282, 295, 310, 313, 319], "ζ = 1/4*": [65, 82, 130, 214, 215, 220, 221, 224, 225, 243, 244, 256, 263, 280, 287, 309, 314, 318], "ζ = 1/2": [122, 153, 174, 179, 194, 198, 219, 226, 236, 253, 264, 270, 271, 271, 273, 296, 304, 311], "ζ = 3/4*": [144, 148, 162, 166, 171, 199, 211, 215, 240, 245, 264, 271, 277, 280, 285, 291, 307, 310], "ζ = 1": [150, 151, 157, 157, 178, 206, 213, 220, 224, 226, 240, 248, 278, 283, 290, 309, 310, 333]}, "(0, ζ, 0)": {"ζ = 0": [0, 0, 0, 182, 211, 220, 227, 240, 244, 247, 249, 255, 256, 282, 295, 310, 313, 319], "ζ = 1/4*": [39, 40, 58, 186, 208, 214, 232, 233, 236, 240, 249, 262, 264, 273, 303, 305, 310, 317], "ζ = 1/2": [79, 80, 114, 193, 196, 212, 214, 220, 224, 252, 254, 255, 276, 277, 283, 306, 312, 318], "ζ = 3/4*": [117, 119, 166, 182, 186, 186, 210, 215, 233, 240, 249, 254, 268, 285, 287, 307, 308, 328], "ζ = 1": [150, 151, 157, 157, 178, 206, 213, 220, 224, 226, 240, 248, 278, 283, 290, 309, 310, 333]}, "(0, 0, ζ)": {"ζ = 0": [0, 0, 0, 182, 211, 220, 227, 240, 244, 247, 249, 255, 256, 282, 295, 310, 313, 319], "ζ = 1/8*": [33, 42, 68, 178, 207, 216, 218, 244, 251, 251, 254, 255, 256, 282, 295, 307, 311, 316], "ζ = 1/4*": [66, 84, 132, 166, 198, 211, 213, 242, 247, 255, 261, 265, 269, 281, 295, 297, 307, 308], "ζ = 3/8*": [96, 123, 147, 181, 189, 211, 216, 235, 237, 260, 266, 274, 277, 278, 281, 293, 301, 303], "ζ = 1/2": [123, 124, 154, 158, 213, 224, 226, 226, 236, 245, 262, 269, 276, 281, 287, 292, 297, 300]}}, "density_of_states": {"bin_width_cm-1": 20, "percent_of_modes": [0, 0, 0, 1, 1, 2, 2, 4, 7, 11, 14, 13, 11, 9, 12, 13, 2]}, "mean_frequency_cm-1": 233, "mean_frequency_by_element_cm-1": {"Fe": 236, "Co": 226}, "debye_temperature_of_the_mean_frequency_K": 447, "widest_gap_cm-1": 0, "zero_point_energy_meV_per_atom": 43.3, "vibrational_free_energy_meV_per_atom": {"50 K": 43, "100 K": 42, "200 K": 31, "298 K": 10, "600 K": -94, "1000 K": -291}, "vibrational_entropy_J_per_K_mol_atoms": {"50 K": 0.7, "100 K": 5.0, "200 K": 15.8, "298 K": 24.3, "600 K": 40.7, "1000 K": 53.3}, "isochoric_heat_capacity_J_per_K_mol_atoms": {"50 K": 2.4, "100 K": 10.9, "200 K": 19.7, "298 K": 22.4, "600 K": 24.3, "1000 K": 24.7}, "isochoric_specific_heat_at_298_K_J_per_g_K": 0.393, "mean_on_site_force_constant_N_per_m": {"Fe": 195, "Co": 187}, "rms_displacement_along_one_axis_at_298_K_Å": {"Fe": 0.06, "Co": 0.059}, "rms_displacement_along_one_axis_at_0_K_Å": {"Fe": 0.037, "Co": 0.037}, "rms_displacement_by_axis_at_298_K_Å": {"Fe": {"a": 0.059, "b": 0.06, "c": 0.059}, "Co": {"a": 0.059, "b": 0.059, "c": 0.059}}}, "structure": {"cell": {"a": 4.015, "b": 8.528, "c": 4.013}, "sites": [["Fe", "2a", 0, 0, 0], ["Fe", "2c", 0.5, 0, 0.5], ["Fe", "4i", 0, 0.3308, 0], ["Co", "4j", 0, 0.167, 0.5]], "relaxed_in": "r²SCAN", "starting_structure": "a calculated one from the Alexandria database"}, "ground_state": {"method": "r²SCAN", "program": "dft", "energy_above_hull_meV_per_atom": 39, "magnetic_order": "ferromagnetic"}, "notes_on_the_results": {"notes": ["For the interpolation, each force constant is shared among its pair's periodic images, with weights that fall as the seventh power of their distance, and the shares are then adjusted to meet Born and Huang's conditions of rotational invariance and zero stress. That leaves the modes at the superlattice's own wavevectors as they were calculated.", "The zone's boundary is listed only where a wave doubles the cell. The softest mode there has 100% of its kinetic energy on Fe, and moves the atoms mostly along a. Fe moves furthest.", "The spectrum has no gap wider than 6 cm⁻¹.", "The forces are those of its calculated ferromagnetic order at 0 K.", "The dispersion's lines are in the reciprocal axes of the conventional cell, and run from Γ up to the wave that doubles the primitive cell. A point with * is interpolated, which is least sure for the lowest branches, and can make a real mode imaginary, or an imaginary one real.", "The remaining notes are on the crystal's structure and ground state.", "Another structure of this formula, one from Alexandria in space group Cmmm too but with its atoms arranged differently, lies 37 meV per atom below the crystal."]}, "run_times": {"this_property": ["r²SCAN single point (6 atoms, 1,152 k-points, spin-polarised): 41 s on 4 vCPUs (Intel Xeon).", "r²SCAN single point, 63 runs (spin-polarised): from 21 s (6 atoms, 1,152 k-points) to 7.5 min (24 atoms, 288 k-points) on 16 vCPUs, summing to 3.3 h.", "phonopy, phonon spectrum and thermal properties from given force constants (6 atoms): 2 s on 4 vCPUs (AMD EPYC).", "phonopy, phonon spectrum and thermal properties from given force constants (6 atoms): 1 s on 1 vCPU (Intel Xeon).", "phonopy, phonon density of states from given force constants (6 atoms): 1 s on 1 vCPU (Intel Xeon).", "phonopy, phonon dispersion from given force constants (6 atoms): 1 s on 1 vCPU (Intel Xeon).", "Together these used 53 vCPU-hours."]}}